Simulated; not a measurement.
{"formula": "La2WO6", "space_group": "P2_12_12_1", "property": "point defect", "of": {"defect": "Co on W's site", "site": ["W", "4a", 0.051, 0.7287, 0.819]}, "method": {"name": "r²SCAN supercell at one k-point, searched from several starting structures in PBEsol, relaxed in VASP, given its energies by single points in our DFT code, corrected for its size, and set against HSE06's band edges", "program": "VASP 6.6.1 for the supercells' structures, with our DFT code for their energies, our DFT code for the band edges and the permittivity, and pydefect 0.10.1 for the correction", "known_error": "Twenty-nine levels of Ti to Cu, nearly all in tetrahedral semiconductors, were 0.2 eV from measured ones on average, but both in gaps of over 3.5 eV were 0.8 too high; formation energies were 0.5 eV off for Schottky and Frenkel pairs, nearly all in halides, and a like calculation of neutral oxygen vacancies was 0.8 eV off. All those tests but the oxygen vacancies' had VASP's energies for the supercells, and not our DFT code's. The cells weren't relaxed again in our DFT code, which would usually change the energies only slightly. A capture's relaxation and emission peak are more sensitive to that."}, "notes": ["The remaining notes are on the crystal's structure and ground state.", "In a wide-gap oxide of Ti, V, Nb, Ta, Mo or W, the gap in r²SCAN is typically 0 to 15% below the measured edge of absorption, by our tests."], "caution": "Some of these results are doubtful; see the notes after them.", "structure": {"cell": {"a": 7.517, "b": 10.39, "c": 12.809}, "sites": [["La", "4a", 0.02, 0.2229, 0.4131], ["La", "4a", 0.0676, 0.0844, 0.9154], ["La", "4a", 0.2367, 0.0476, 0.1739], ["La", "4a", 0.2387, 0.5544, 0.3657], ["W", "4a", 0.0353, 0.3778, 0.1308], ["W", "4a", 0.051, 0.7287, 0.819], ["O", "4a", 0.0011, 0.2928, 0.8162], ["O", "4a", 0.0227, 0.5576, 0.7701], ["O", "4a", 0.0256, 0.2033, 0.081], ["O", "4a", 0.0286, 0.9433, 0.0704], ["O", "4a", 0.0496, 0.5451, 0.2069], ["O", "4a", 0.0986, 0.9474, 0.4814], ["O", "4a", 0.1514, 0.2485, 0.6107], ["O", "4a", 0.1746, 0.6571, 0.9351], ["O", "4a", 0.1747, 0.3042, 0.2485], ["O", "4a", 0.1768, 0.8821, 0.8505], ["O", "4a", 0.1788, 0.8518, 0.2943], ["O", "4a", 0.2509, 0.5897, 0.5556]], "relaxed_in": "r²SCAN", "starting_structure": "a calculated one from the Materials Project"}, "values": {"host_band_gap_eV": 4.75, "stable_charges": [2, 0, -1, -2, -3, -4], "further_charges_may_be_stable": true, "transition_levels": [{"charges": "+2/0", "above_valence_band_eV": 0.97, "below_conduction_band_eV": 3.78}, {"charges": "0/-1", "above_valence_band_eV": 1.32, "below_conduction_band_eV": 3.43}, {"charges": "-1/-2", "above_valence_band_eV": 2.06, "below_conduction_band_eV": 2.69}, {"charges": "-2/-3", "above_valence_band_eV": 2.69, "below_conduction_band_eV": 2.06}, {"charges": "-3/-4", "above_valence_band_eV": 3.56, "below_conduction_band_eV": 1.19}], "formation_energy_with_fermi_level_at_valence_band_top_eV": {"+2": 0.51, "+1": 1.68, "0": 2.45, "-1": 3.77, "-2": 5.83, "-3": 8.51, "-4": 12.07}, "formation_energy_with_fermi_level_in_mid_gap_eV": 1.08, "growth_for_these_energies": {"favours_the_defect": "most", "chemical_potentials_from_elements_at_0_K_eV": {"Co": -1.8, "W": -7.52}, "in_equilibrium_with": ["O₂ gas at 1000 K and 1 bar", "solid La₆WO₁₂ from the Materials Project", "solid LaCoO₃ from the Materials Project"]}, "unpaired_electrons": {"+2": 5, "0": 3, "-1": 2, "-2": null, "-3": null, "-4": 3}, "capture_of_a_carrier": {"charge_before": -1, "captures": "electron", "zero_phonon_line_eV": 2.69, "relaxation_energy_eV": 0.77, "mean_phonon_energy_meV": 65, "huang_rhys_factor": 11.8, "classical_barrier_to_nonradiative_capture_eV": 1.2, "emission_peak_if_radiative_eV": 1.92, "emission_width_at_300_K_eV": 0.57}}, "ground_state": {"method": "r²SCAN", "program": "our DFT code", "energy_above_hull_meV_per_atom": 7, "magnetic_order": "none"}, "notes_on_the_results": {"notes": ["Charges from +3 to −4 were calculated, in a supercell of 144 atoms whose images lie 12.8 Å apart. There, at one mean-value k-point, away from Γ, VASP relaxed 42 defect structures with PBEsol, and then, with r²SCAN, the best at each charge that the defect held. A relaxation stops, often at its first step in the second functional, once it is predicted to gain under 4 meV more in the first or 8 meV in the second, and that gain is counted. One that runs out of steps may have up to 50 meV left. The size correction (after Kumagai and Oba) uses a static permittivity of 28 to 48 by axis. Of two sites it is on the one that is lowest at a charge of −3, by 1.26 eV in PBEsol. Its other charges were started only there, and on another site its levels may differ.", "Aligned by the mean electrostatic potential, HSE06's valence-band top lies 0.69 eV below r²SCAN's, and its conduction-band bottom 0.43 eV above r²SCAN's, whose gap is 3.63 eV with the supercell's settings. These values leave out spin–orbit coupling, which narrows the ground state's gap by 0.09 eV. Unless it is said below, a deep level stays put while those edges move, so its depth changes by that edge's shift.", "The formation energies and levels are from single points in our DFT code with r²SCAN, at the same k-point, on the structures that VASP relaxed: the perfect cell's and the defect's at charges of +3, +2, +1, 0, −1, −2, −3 and −4. The elements' energies are our DFT code's too, as the chemical potentials are. The structures, the spins, the orbitals that decide which states count and the relaxation that follows a capture are VASP's. So are r²SCAN's own gap and band edges above, and the energy by which the perfect crystal traps a carrier, which therefore compares only roughly with the energies here.", "The level (+2/0) takes more than one electron at once (negative U), and there the charge +1 lies 0.20 eV higher. It isn't clear whether one of its orbitals shifts with a band edge from r²SCAN to HSE06, which leaves its level (+3/+2) unsettled.", "At a charge of −3, it has 6 O at 1.88 to 2.03 Å, where W had 5 O at 1.78 to 1.91 Å, and lies 0.3 Å off the site. At a charge of −2, with one unpaired electron and 74% of the atoms' spin on one Co, it has 6 O at 1.80 to 2.09 Å, where W had 6 O at 1.78 to 2.28 Å. At a charge of −4, with three unpaired electrons and 89% of the atoms' spin on one Co, it has 5 O at 1.98 to 2.17 Å, where W had 5 O at 1.78 to 1.91 Å. At a charge of −1, with two unpaired electrons and 69% of the atoms' spin on one Co, it has 5 O at 1.70 to 1.90 Å, where W had 5 O at 1.78 to 1.91 Å. At a charge of 0, with three unpaired electrons and 57% of the atoms' spin on one Co, it has 6 O at 1.71 to 2.07 Å, where W had 5 O at 1.78 to 1.91 Å.", "At a charge of −1 the defect can capture an electron from the conduction-band bottom, which frees 2.69 eV. The atoms then move, and give 0.77 eV to phonons, so the emission peaks at 1.92 eV. Of that relaxation, 0.28 eV is the correction for the cell's size, mostly for the ions' polarisation beyond it. The motion and its forces are only those within the cell. By the forces that set off that motion, the phonons' mean energy is 65 meV, and so the Huang–Rhys factor is 12. That makes the band 0.53 eV wide at half its height in the cold, and 0.57 eV at 300 K. The two states' parabolas cross 1.2 eV up, which is the classical barrier to capture without light. Any error in HSE06's gap passes into these energies. Stiff modes rule the phonons' mean energy, so the Huang–Rhys factor is a lower bound. This isn't the light of a transition within Co's own d or f shells, which wasn't calculated. The electron is taken from its band's edge, though by this method it first traps itself in this crystal, by 0.84 eV, which would lower the zero-phonon line by as much. In our tests in GaN, this method's emission peaks were 0.15 to 0.9 eV too low.", "Where Co has a partly filled d or f shell, its levels are less sure, since r²SCAN misplaces such a shell. The spin isn't settled, since with three unpaired electrons the charge of −2 lies only about 0.04 eV higher than with one; and with four unpaired electrons the charge of −3 lies only about 0.02 eV higher than with none.", "The energy at a charge of +3 turns on whether one of its orbitals shifts with a band edge from r²SCAN to HSE06, so neither that nor its levels are settled. Whether a charge more positive than +2 is stable isn't known, since that turns on an energy that this method can't give.", "These numbers aren't settled, and are only for information. With the Fermi level at the valence-band top, the formation energy came out at 0.03 eV at a charge of +3. Counted from the valence-band top, the runs put the level (+3/+2) at 0.48 eV.", "O₂ is taken as no richer than at 1000 K and 1 bar, and all else is at 0 K. With the Fermi level less than 1.91 eV below the conduction-band bottom its energy is below zero, so it would form until it had pushed the Fermi level back.", "By this method, the last hole at a charge of +2 is bound hardly more deeply, if at all, than one that traps itself in the perfect crystal, which gains 1.03 eV with its self-interaction avoided. So it may belong or pass to the host, and that charge may not be stable. Its structure at a charge of +2 isn't described here, and may differ by bonds that are broken or made. Only the nearest neighbours are listed, so longer bonds may be left out. In such a compound of W, HSE06's gap may be too wide as well as too narrow, and the levels' depths err with it. The edges' error also passes into the formation energies of charged states, and of those with a shallow or localised carrier.", "The remaining notes are on the crystal's structure and ground state.", "The crystal lies 7 meV per atom above another structure of this formula, one from the Materials Project in space group P2_12_12_1 too but with its atoms arranged differently."]}, "run_times": {"this_property": ["Our DFT code, r²SCAN single point (72 atoms, 12 k-points): 78 s on 4 vCPUs (Intel Xeon Platinum 8259CL).", "Our DFT code, HSE06 single point with band energies (72 atoms, 4 k-points, bands at 5 k-points): 13 min on 32 vCPUs (AMD EPYC).", "Our DFT code, r²SCAN single point with band energies (72 atoms, 24 k-points, bands at 4 k-points): 2.6 min on 4 vCPUs (Intel Xeon 6975P-C).", "Our DFT code, r²SCAN DFPT Γ-point phonons, permittivity and Born charges with their ground state (72 atoms, 12 k-points, further k-points of its own for the field's response): 10 min on 16 vCPUs (AMD EPYC).", "pydefect, finite-size charge corrections, 56 runs: 2 to 5 s each on 4 vCPUs, summing to 2.5 min.", "Our DFT code, r²SCAN single point, 9 runs (144 atoms, 1 k-point): from 2.0 min to 14 min (spin-polarised, charged cell) on 4 vCPUs (Intel Xeon), summing to 55 min.", "Its runs, timed or not, include those on the perfect crystal, and any on an element, but not those behind its hull of competing phases."]}}